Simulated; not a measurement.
{"formula": "AgGaSe2", "space_group": "I-42d", "property": "phonon spectrum", "method": {"name": "harmonic phonons by finite displacements in r²SCAN+rVV10", "program": "The DFT code for the forces and phonopy 4.13 for the interpolation, with our own scripts for the force constants and sums", "known_error": "In our tests of r²SCAN on insulators without moments, the highest optical frequency at Γ, without any longitudinal shift, was typically 1.3% from the measured one (91 crystals) and the entropy at 298 K 1.2% (62), with nine in ten within about 6 and 4%, but one soft polar mode was 30% too low."}, "notes": ["The force constants are from frozen waves at 4 distinct wavevectors, on a superlattice that is at least 11 Å across.", "The LO–TO splitting is from Born charges and ε∞ found by perturbation theory with r²SCAN.", "The optical frequencies at Γ are without the shift of the longitudinal modes.", "The sums over the modes are given whether or not the crystal survives to each temperature, and leave out anharmonicity and thermal expansion.", "An instability between the calculated wavevectors could be missed, as could a weak one to a uniform strain.", "The Debye temperature is that of a Debye spectrum with the same mean frequency, and can lie far from the usual one, which rests on the sound waves.", "The dispersion's lines are in the reciprocal axes of the conventional cell, and run from Γ up to the wave that doubles the primitive cell. A point with * is interpolated, which is least sure for the lowest branches, and can make a real mode imaginary. At ζ = 0 the longitudinal modes have their shift for that direction.", "Wavevectors q are in the reciprocal axes of the conventional cell.", "The remaining notes are on the crystal's structure and ground state.", "r²SCAN+rVV10 puts Cu's and Ag's filled d levels too high, so such a compound's gap is typically 0.6 to 1.1 eV too narrow, and can close."], "structure": {"cell": {"a": 5.989, "c": 10.916}, "sites": [["Ag", "4a", 0, 0, 0], ["Ga", "4b", 0, 0, 0.5], ["Se", "8d", 0.2813, 0.25, 0.125]], "relaxed_in": "r²SCAN+rVV10", "starting_structure": "a calculated one from the Open Quantum Materials Database"}, "values": {"has_imaginary_modes": false, "highest_frequency_cm-1": 268, "optical_frequencies_at_gamma_cm-1": [19, 19, 54, 55, 81, 81, 133, 133, 151, 156, 156, 160, 160, 176, 207, 238, 242, 242, 243, 246, 246], "highest_longitudinal_frequency_at_gamma_cm-1": 268, "frequencies_at_zone_boundary_cm-1": {"q = (0, 0, 1)": [22, 22, 44, 44, 47, 47, 66, 66, 108, 108, 137, 137, 155, 155, 157, 157, 192, 192, 243, 243, 255, 255, 255, 255], "q = (1/2, 0, 1/2)": [26, 33, 39, 45, 56, 63, 71, 77, 103, 110, 127, 133, 139, 158, 164, 168, 184, 200, 238, 239, 246, 250, 256, 260], "q = (1/2, 1/2, 0)": [30, 30, 37, 37, 44, 44, 72, 72, 113, 113, 140, 140, 154, 154, 157, 157, 195, 195, 242, 242, 247, 247, 252, 252]}, "dispersion_cm-1": {"(ζ, 0, 0)": {"ζ = 0": [0, 0, 0, 19, 20, 54, 55, 81, 81, 133, 135, 151, 156, 156, 160, 163, 176, 207, 238, 242, 243, 246, 246, 268], "ζ = 1/4*": [18, 26, 27, 33, 48, 58, 58, 78, 80, 125, 131, 146, 148, 157, 165, 166, 179, 204, 238, 239, 246, 248, 249, 265], "ζ = 1/2*": [31, 36, 36, 43, 59, 63, 65, 78, 96, 115, 127, 136, 139, 158, 165, 168, 185, 199, 239, 240, 246, 251, 253, 261], "ζ = 3/4*": [28, 33, 43, 44, 48, 54, 66, 73, 109, 114, 130, 132, 144, 156, 160, 165, 190, 195, 243, 245, 248, 252, 255, 257], "ζ = 1": [22, 22, 44, 44, 47, 47, 66, 66, 108, 108, 137, 137, 155, 155, 157, 157, 192, 192, 243, 243, 255, 255, 255, 255]}, "(ζ, ζ, 0)": {"ζ = 0": [0, 0, 0, 19, 20, 54, 55, 81, 81, 133, 135, 151, 156, 156, 160, 163, 176, 207, 238, 242, 243, 246, 246, 268], "ζ = 1/8*": [12, 18, 26, 27, 36, 56, 56, 79, 80, 129, 132, 150, 151, 155, 164, 165, 177, 205, 238, 242, 244, 247, 247, 266], "ζ = 1/4*": [20, 30, 32, 35, 57, 57, 69, 77, 78, 121, 129, 145, 150, 153, 165, 167, 181, 203, 239, 241, 245, 248, 249, 262], "ζ = 3/8*": [28, 32, 34, 37, 50, 53, 70, 74, 99, 118, 133, 142, 150, 153, 162, 163, 187, 200, 241, 242, 245, 249, 251, 256], "ζ = 1/2": [30, 30, 37, 37, 44, 44, 72, 72, 113, 113, 140, 140, 154, 154, 157, 157, 195, 195, 242, 242, 247, 247, 252, 252]}, "(0, 0, ζ)": {"ζ = 0": [0, 0, 0, 19, 19, 54, 55, 81, 81, 133, 133, 156, 156, 160, 160, 161, 176, 207, 238, 242, 242, 246, 246, 267], "ζ = 1/4*": [8, 8, 23, 23, 27, 54, 54, 79, 79, 134, 134, 152, 156, 160, 160, 160, 178, 205, 240, 243, 243, 247, 247, 266], "ζ = 1/2*": [15, 15, 32, 32, 42, 51, 64, 75, 75, 135, 135, 142, 155, 158, 159, 159, 182, 201, 243, 243, 245, 250, 250, 263], "ζ = 3/4*": [20, 20, 42, 42, 44, 47, 69, 69, 86, 127, 137, 137, 155, 156, 158, 158, 187, 197, 243, 243, 250, 253, 253, 259], "ζ = 1": [22, 22, 44, 44, 47, 47, 66, 66, 108, 108, 137, 137, 155, 155, 157, 157, 192, 192, 243, 243, 255, 255, 255, 255]}}, "density_of_states": {"bin_width_cm-1": 20, "percent_of_modes": [1, 13, 11, 9, 2, 5, 9, 10, 8, 6, 2, 2, 21, 1]}, "mean_frequency_cm-1": 140, "mean_frequency_by_element_cm-1": {"Ag": 75, "Ga": 175, "Se": 156}, "debye_temperature_of_the_mean_frequency_K": 269, "widest_gap_cm-1": 31, "branch_groups": [{"branches": 16, "range_cm-1": [0, 168], "kinetic_energy_percent": {"Se": 46, "Ag": 37, "Ga": 17}}, {"branches": 2, "range_cm-1": [176, 207], "kinetic_energy_percent": {"Se": 93}}, {"branches": 6, "range_cm-1": [238, 268], "kinetic_energy_percent": {"Ga": 53, "Se": 47}}], "zero_point_energy_meV_per_atom": 26.1, "vibrational_free_energy_meV_per_atom": {"50 K": 24, "100 K": 18, "200 K": -8, "298 K": -45, "600 K": -203, "1000 K": -471}, "vibrational_entropy_J_per_K_mol_atoms": {"50 K": 8.0, "100 K": 17.6, "200 K": 31.6, "298 K": 40.9, "600 K": 57.9, "1000 K": 70.5}, "isochoric_heat_capacity_J_per_K_mol_atoms": {"50 K": 10.2, "100 K": 17.5, "200 K": 22.5, "298 K": 23.8, "600 K": 24.6, "1000 K": 24.8}, "isochoric_specific_heat_at_298_K_J_per_g_K": 0.283, "mean_on_site_force_constant_N_per_m": {"Ag": 51, "Ga": 154, "Se": 136}, "rms_displacement_along_one_axis_at_298_K_Å": {"Ag": 0.192, "Ga": 0.12, "Se": 0.132}, "rms_displacement_along_one_axis_at_0_K_Å": {"Ag": 0.056, "Ga": 0.046, "Se": 0.046}, "rms_displacement_by_axis_at_298_K_Å": {"Ag": {"c": 0.192, "perpendicular to c": 0.191}, "Ga": {"c": 0.122, "perpendicular to c": 0.119}, "Se": {"c": 0.147, "perpendicular to c": 0.124}}}, "measured": ["The measured highest infrared-active phonon that isn't an LO mode is 252 cm⁻¹, by infrared spectroscopy (Camassel et al., Physical Review B, 1990).", "A measured frequency includes anharmonicity, which a harmonic one leaves out, and a mode that the measurement doesn't see can lie higher.", "Measured: Debye temperature 156 K (chalcopyrite).", "Measured: highest zone-centre phonon 252.1 cm⁻¹ (polarised infrared spectroscopy).", "Measured: highest zone-centre phonon 254.8 cm⁻¹ (Raman scattering).", "Measured: standard entropy 159.6 J/(mol K) (298 K, EMF)."], "ground_state": {"method": "r²SCAN+rVV10", "program": "dft", "energy_above_hull_meV_per_atom": 0, "magnetic_order": "none"}, "notes_on_the_results": {"notes": ["The zone's boundary is listed only where a wave doubles the cell. The softest mode there has 67% of its kinetic energy on Ag and 33% on Se, and moves the atoms mostly perpendicular to c. Ag moves furthest.", "The remaining notes are on the crystal's structure and ground state.", "The crystal's relaxation began in space group Cc with 8 atoms in the primitive cell, and ended within 0.03 Å of the higher symmetry of space group I-42d.", "An estimate puts this formula's other structure higher. It rests on a stored DFT result in the DFT code's r²SCAN+rVV10."]}, "run_times": {"this_property": ["r²SCAN+rVV10 single point (8 atoms, 256 k-points): 25 s on 4 vCPUs (AMD EPYC).", "r²SCAN+rVV10 single point, 30 runs: from 16 s (8 atoms, 256 k-points) to 86 s (16 atoms, 128 k-points) on 16 vCPUs, summing to 19 min.", "r²SCAN DFPT permittivity and Born charges with their ground state (8 atoms, 120 k-points, further k-points of its own for the field's response): 81 s on 16 vCPUs (AMD EPYC).", "phonopy, phonon spectrum and thermal properties from given force constants (8 atoms): 2 s on 4 vCPUs (AMD EPYC).", "phonopy, phonon density of states from given force constants (8 atoms): 2 s on 4 vCPUs (AMD EPYC).", "phonopy, phonon dispersion from given force constants (8 atoms): 2 s on 4 vCPUs (AMD EPYC).", "Together these used 5.4 vCPU-hours."]}}